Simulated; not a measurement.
{"material": "amorphous Al₀.₅Ba₀.₅O₀.₇₆N₀.₃₃ on GaN", "family": "amorphous insulators on GaN and silicon carbide", "design": {"channel": "GaN", "host": "Ba", "guest": "Al", "share": 0.5, "nitrogen": 0.3}, "what": "one periodic stack of amorphous Al₀.₅Ba₀.₅O₀.₇₆N₀.₃₃ and GaN(0001), with two interfaces", "formula": "Al28Ba28Ga120H18N140O49", "method": "Quenched from the melt with the learned potential PET-MAD, and partly relaxed in r²SCAN with the channel's inner planes held. The barriers use this stack's line-up, HSE06 edges for the channel, and dielectric-dependent PBE0 edges for the vibrating glass. The channel is two mirrored halves, whose backs are capped with hydrogen and face each other across a gap.", "check_against_measurements": {"summary": "Barriers for holes were compared with 18 photoemission values from three groups, mostly of simple oxides on GaN. A change of insulator within one group's values was 0.63 eV off, against 1.03 eV for predicting no change, but among the metal oxides alone it was hardly better than predicting no change. Barriers for electrons failed the same check (1.6 eV off, no better than no change), and oxynitrides, the interface's own dipole and the other properties are unchecked.", "properties": {"barrier for holes": {"bar": "missed, with an error in a change of 0.63 eV, where 0.5 was allowed and predicting no change gives 1.03", "least_change_taken_as_resolved": "0.65 eV"}}, "failed": {"barrier for electrons": "an error in a change of 1.63 eV, against a bar of 0.50 and 1.60 for predicting no change"}}, "known_limit": "Against 12 measured cases on GaN and SiC, ten of this method's conduction edges were within about 0.8 eV, as often high as low. MgO's was about 3 eV too low, and that of an oxide of Al and Ti 1.5 eV too high. So a change in the barrier for electrons between insulators was no better than predicting none.", "caveats": ["By our own rule, a cell is partly crystallised if its cations' strongest Bragg peak is over half a perfect crystal's. Glassy ones have 0.15 to 0.4 of it, and some lie between.", "The hybrid's gaps of these glasses can miss those of real films by about 2 eV either way. Silica's is 9.9 eV against a measured 8.9 (Afanas'ev and Stesmans, 2000), and MgO's barriers on GaN are 2.3 eV for holes and 0.1 for electrons, against a measured 1.2 and 2.8 (Supardan and colleagues, 2019)."], "against_photoemission": "This very pair wasn't compared. In the check's Al₂O₃ on GaN, the insulator's conduction edge over the channel's valence edge is 0.13 eV above the median of 3 series of measurements (whose values span 0.8 eV), and the barrier for holes is within 0.1 eV of the median of 2 series of measurements (whose values span 0.8 eV). In the check's Al₀.₆₄Ti₀.₃₆O₁.₆₈ on GaN, the insulator's conduction edge over the channel's valence edge is 1.55 eV above one group's measured value, and the barrier for holes is 0.66 eV above one group's measured value. Nitrogen moves the valence edge, and this design may miss by another amount.", "quench_ps": 13.8, "partly_crystallised": false, "strongest_bragg_peak_of_the_cations": 0.16, "barriers_ev": {"electrons": 0.672, "holes": -0.444}, "r2scan_gap_at_one_k_point_ev": 0.598, "largest_force_left_ev_angstrom": 0.085, "structure_from_learned_potential": {"lattice_angstrom": [[9.567, 5.524, 0.0], [-9.567, 5.524, 0.0], [0.0, 0.0, 51.897]], "sites_fractional": [["Ga", 0.9873, 0.5074, 0.5417], ["Ga", 0.1394, 0.8085, 0.5378], ["Ga", 1.0, 0.0053, 0.5448], ["Ga", 0.1636, 0.3357, 0.5418], ["Ga", 0.3306, 0.6668, 0.5418], ["Ga", 0.3285, 0.1673, 0.5414], ["Ga", 0.5258, 0.499, 0.5421], ["Ga", 0.6643, 0.8385, 0.5452], ["Ga", 0.4916, 0.9984, 0.54], ["Ga", 0.6817, 0.3282, 0.5397], ["Ga", 0.8519, 0.6681, 0.5384], ["Ga", 0.8267, 0.1884, 0.5401], ["N", 0.1683, 0.6591, 0.5271], ["N", 0.3172, 0.9906, 0.5303], ["N", 0.1648, 0.1705, 0.529], ["N", 0.3443, 0.5023, 0.5326], ["N", 0.4961, 0.8308, 0.5296], ["N", 0.5039, 0.3244, 0.529], ["N", 0.6791, 0.6764, 0.5301], ["N", 0.832, 0.011, 0.5318], ["N", 0.6526, 0.1548, 0.5252], ["N", 0.827, 0.4972, 0.525], ["N", 0.9973, 0.8463, 0.5262], ["N", 0.0044, 0.3446, 0.5284], ["Ga", 0.1672, 0.6648, 0.49], ["Ga", 0.3314, 0.9993, 0.4913], ["Ga", 0.1654, 0.1661, 0.4913], ["Ga", 0.335, 0.5002, 0.492], ["Ga", 0.5002, 0.8331, 0.4914], ["Ga", 0.5008, 0.3318, 0.4911], ["Ga", 0.6688, 0.6692, 0.4917], ["Ga", 0.8334, 0.0013, 0.4927], ["Ga", 0.6653, 0.1653, 0.4891], ["Ga", 0.8327, 0.4994, 0.4889], ["Ga", 0.9993, 0.8361, 0.4896], ["Ga", 0.001, 0.3351, 0.4909], ["N", 0.0, 0.5, 0.4783], ["N", 0.1667, 0.8333, 0.4783], ["N", 0.0, 0.0, 0.4783], ["N", 0.1667, 0.3333, 0.4783], ["N", 0.3333, 0.6667, 0.4783], ["N", 0.3333, 0.1667, 0.4783], ["N", 0.5, 0.5, 0.4783], ["N", 0.6667, 0.8333, 0.4783], ["N", 0.5, 0.0, 0.4783], ["N", 0.6667, 0.3333, 0.4783], ["N", 0.8333, 0.6667, 0.4783], ["N", 0.8333, 0.1667, 0.4783], ["Ga", 0.0, 0.5, 0.4406], ["Ga", 0.1667, 0.8333, 0.4406], ["Ga", 0.0, 0.0, 0.4406], ["Ga", 0.1667, 0.3333, 0.4406], ["Ga", 0.3333, 0.6667, 0.4406], ["Ga", 0.3333, 0.1667, 0.4406], ["Ga", 0.5, 0.5, 0.4406], ["Ga", 0.6667, 0.8333, 0.4406], ["Ga", 0.5, 0.0, 0.4406], ["Ga", 0.6667, 0.3333, 0.4406], ["Ga", 0.8333, 0.6667, 0.4406], ["Ga", 0.8333, 0.1667, 0.4406], ["N", 0.1667, 0.6667, 0.4282], ["N", 0.3333, 1.0, 0.4282], ["N", 0.1667, 0.1667, 0.4282], ["N", 0.3333, 0.5, 0.4282], ["N", 0.5, 0.8333, 0.4282], ["N", 0.5, 0.3333, 0.4282], ["N", 0.6667, 0.6667, 0.4282], ["N", 0.8333, 1.0, 0.4282], ["N", 0.6667, 0.1667, 0.4282], ["N", 0.8333, 0.5, 0.4282], ["N", 0.0, 0.8333, 0.4282], ["N", 1.0, 0.3333, 0.4282], ["Ga", 0.1667, 0.6667, 0.3905], ["Ga", 0.3333, 1.0, 0.3905], ["Ga", 0.1667, 0.1667, 0.3905], ["Ga", 0.3333, 0.5, 0.3905], ["Ga", 0.5, 0.8333, 0.3905], ["Ga", 0.5, 0.3333, 0.3905], ["Ga", 0.6667, 0.6667, 0.3905], ["Ga", 0.8333, 1.0, 0.3905], ["Ga", 0.6667, 0.1667, 0.3905], ["Ga", 0.8333, 0.5, 0.3905], ["Ga", 0.0, 0.8333, 0.3905], ["Ga", 1.0, 0.3333, 0.3905], ["N", 0.0, 0.5, 0.3782], ["N", 0.1667, 0.8333, 0.3782], ["N", 0.0, 0.0, 0.3782], ["N", 0.1667, 0.3333, 0.3782], ["N", 0.3333, 0.6667, 0.3782], ["N", 0.3333, 0.1667, 0.3782], ["N", 0.5, 0.5, 0.3782], ["N", 0.6667, 0.8333, 0.3782], ["N", 0.5, 0.0, 0.3782], ["N", 0.6667, 0.3333, 0.3782], ["N", 0.8333, 0.6667, 0.3782], ["N", 0.8333, 0.1667, 0.3782], ["Ga", 0.0, 0.5, 0.3405], ["Ga", 0.1667, 0.8333, 0.3405], ["Ga", 0.0, 0.0, 0.3405], ["Ga", 0.1667, 0.3333, 0.3405], ["Ga", 0.3333, 0.6667, 0.3405], ["Ga", 0.3333, 0.1667, 0.3405], ["Ga", 0.5, 0.5, 0.3405], ["Ga", 0.6667, 0.8333, 0.3405], ["Ga", 0.5, 0.0, 0.3405], ["Ga", 0.6667, 0.3333, 0.3405], ["Ga", 0.8333, 0.6667, 0.3405], ["Ga", 0.8333, 0.1667, 0.3405], ["N", 0.1667, 0.6667, 0.3281], ["N", 0.3333, 1.0, 0.3281], ["N", 0.1667, 0.1667, 0.3281], ["N", 0.3333, 0.5, 0.3281], ["N", 0.5, 0.8333, 0.3281], ["N", 0.5, 0.3333, 0.3281], ["N", 0.6667, 0.6667, 0.3281], ["N", 0.8333, 1.0, 0.3281], ["N", 0.6667, 0.1667, 0.3281], ["N", 0.8333, 0.5, 0.3281], ["N", 0.0, 0.8333, 0.3281], ["N", 1.0, 0.3333, 0.3281], ["H", 0.3333, 1.0, 0.3085], ["H", 0.1667, 0.1667, 0.3085], ["H", 0.3333, 0.5, 0.3085], ["H", 0.5, 0.8333, 0.3085], ["H", 0.6667, 0.6667, 0.3085], ["H", 0.6667, 0.1667, 0.3085], ["H", 0.8333, 0.5, 0.3085], ["H", 0.0, 0.8333, 0.3085], ["H", 1.0, 0.3333, 0.3085], ["Ga", 0.0057, 0.5016, 0.9999], ["Ga", 0.1694, 0.8334, 0.0088], ["Ga", 0.0011, 0.0006, 0.9986], ["Ga", 0.1697, 0.34, 0.9969], ["Ga", 0.3439, 0.674, 0.0012], ["Ga", 0.3309, 0.1604, 0.9975], ["Ga", 0.5033, 0.5002, 0.0074], ["Ga", 0.6736, 0.8353, 0.0011], ["Ga", 0.5078, 0.0016, 0.9985], ["Ga", 0.6703, 0.3309, 0.9992], ["Ga", 0.8357, 0.661, 0.0002], ["Ga", 0.8361, 0.168, 0.9997], ["N", 0.1736, 0.6675, 0.0136], ["N", 0.3389, 0.0004, 0.0127], ["N", 0.168, 0.1706, 0.0103], ["N", 0.3361, 0.502, 0.0125], ["N", 0.5079, 0.8363, 0.0132], ["N", 0.4999, 0.3299, 0.0114], ["N", 0.6715, 0.6666, 0.0134], ["N", 0.8374, 0.0017, 0.0127], ["N", 0.6687, 0.167, 0.0131], ["N", 0.8371, 0.4976, 0.0123], ["N", 0.0007, 0.8323, 0.0128], ["N", 0.0054, 0.3356, 0.0119], ["Ga", 0.167, 0.6644, 0.0514], ["Ga", 0.3372, 0.0028, 0.0507], ["Ga", 0.1667, 0.1677, 0.0487], ["Ga", 0.3312, 0.4994, 0.0507], ["Ga", 0.5014, 0.8347, 0.0502], ["Ga", 0.5002, 0.3304, 0.0502], ["Ga", 0.6688, 0.6687, 0.0512], ["Ga", 0.8342, 0.0012, 0.05], ["Ga", 0.6673, 0.1664, 0.0499], ["Ga", 0.8337, 0.499, 0.0498], ["Ga", 0.9979, 0.8338, 0.0509], ["Ga", 0.0005, 0.3329, 0.0495], ["N", 0.0, 0.5, 0.0624], ["N", 0.1667, 0.8333, 0.0624], ["N", 0.0, 0.0, 0.0624], ["N", 0.1667, 0.3333, 0.0624], ["N", 0.3333, 0.6667, 0.0624], ["N", 0.3333, 0.1667, 0.0624], ["N", 0.5, 0.5, 0.0624], ["N", 0.6667, 0.8333, 0.0624], ["N", 0.5, 0.0, 0.0624], ["N", 0.6667, 0.3333, 0.0624], ["N", 0.8333, 0.6667, 0.0624], ["N", 0.8333, 0.1667, 0.0624], ["Ga", 0.0, 0.5, 0.1001], ["Ga", 0.1667, 0.8333, 0.1001], ["Ga", 0.0, 0.0, 0.1001], ["Ga", 0.1667, 0.3333, 0.1001], ["Ga", 0.3333, 0.6667, 0.1001], ["Ga", 0.3333, 0.1667, 0.1001], ["Ga", 0.5, 0.5, 0.1001], ["Ga", 0.6667, 0.8333, 0.1001], ["Ga", 0.5, 0.0, 0.1001], ["Ga", 0.6667, 0.3333, 0.1001], ["Ga", 0.8333, 0.6667, 0.1001], ["Ga", 0.8333, 0.1667, 0.1001], ["N", 0.1667, 0.6667, 0.1124], ["N", 0.3333, 1.0, 0.1124], ["N", 0.1667, 0.1667, 0.1124], ["N", 0.3333, 0.5, 0.1124], ["N", 0.5, 0.8333, 0.1124], ["N", 0.5, 0.3333, 0.1124], ["N", 0.6667, 0.6667, 0.1124], ["N", 0.8333, 1.0, 0.1124], ["N", 0.6667, 0.1667, 0.1124], ["N", 0.8333, 0.5, 0.1124], ["N", 0.0, 0.8333, 0.1124], ["N", 1.0, 0.3333, 0.1124], ["Ga", 0.1667, 0.6667, 0.1501], ["Ga", 0.3333, 1.0, 0.1501], ["Ga", 0.1667, 0.1667, 0.1501], ["Ga", 0.3333, 0.5, 0.1501], ["Ga", 0.5, 0.8333, 0.1501], ["Ga", 0.5, 0.3333, 0.1501], ["Ga", 0.6667, 0.6667, 0.1501], ["Ga", 0.8333, 1.0, 0.1501], ["Ga", 0.6667, 0.1667, 0.1501], ["Ga", 0.8333, 0.5, 0.1501], ["Ga", 0.0, 0.8333, 0.1501], ["Ga", 1.0, 0.3333, 0.1501], ["N", 0.0, 0.5, 0.1625], ["N", 0.1667, 0.8333, 0.1625], ["N", 0.0, 0.0, 0.1625], ["N", 0.1667, 0.3333, 0.1625], ["N", 0.3333, 0.6667, 0.1625], ["N", 0.3333, 0.1667, 0.1625], ["N", 0.5, 0.5, 0.1625], ["N", 0.6667, 0.8333, 0.1625], ["N", 0.5, 0.0, 0.1625], ["N", 0.6667, 0.3333, 0.1625], ["N", 0.8333, 0.6667, 0.1625], ["N", 0.8333, 0.1667, 0.1625], ["Ga", 0.0, 0.5, 0.2002], ["Ga", 0.1667, 0.8333, 0.2002], ["Ga", 0.0, 0.0, 0.2002], ["Ga", 0.1667, 0.3333, 0.2002], ["Ga", 0.3333, 0.6667, 0.2002], ["Ga", 0.3333, 0.1667, 0.2002], ["Ga", 0.5, 0.5, 0.2002], ["Ga", 0.6667, 0.8333, 0.2002], ["Ga", 0.5, 0.0, 0.2002], ["Ga", 0.6667, 0.3333, 0.2002], ["Ga", 0.8333, 0.6667, 0.2002], ["Ga", 0.8333, 0.1667, 0.2002], ["N", 0.1667, 0.6667, 0.2125], ["N", 0.3333, 1.0, 0.2125], ["N", 0.1667, 0.1667, 0.2125], ["N", 0.3333, 0.5, 0.2125], ["N", 0.5, 0.8333, 0.2125], ["N", 0.5, 0.3333, 0.2125], ["N", 0.6667, 0.6667, 0.2125], ["N", 0.8333, 1.0, 0.2125], ["N", 0.6667, 0.1667, 0.2125], ["N", 0.8333, 0.5, 0.2125], ["N", 0.0, 0.8333, 0.2125], ["N", 1.0, 0.3333, 0.2125], ["H", 0.3333, 1.0, 0.2322], ["H", 0.1667, 0.1667, 0.2322], ["H", 0.3333, 0.5, 0.2322], ["H", 0.5, 0.8333, 0.2322], ["H", 0.6667, 0.6667, 0.2322], ["H", 0.6667, 0.1667, 0.2322], ["H", 0.8333, 0.5, 0.2322], ["H", 0.0, 0.8333, 0.2322], ["H", 1.0, 0.3333, 0.2322], ["Ba", 0.9813, 0.4705, 0.6036], ["O", 0.1429, 0.7771, 0.8732], ["Al", 0.8141, 0.0102, 0.844], ["O", 0.388, 0.3775, 0.7845], ["Al", 0.067, 0.6896, 0.667], ["N", 0.942, 0.2386, 0.64], ["O", 0.6149, 0.8966, 0.7346], ["Al", 0.2581, 0.5569, 0.6685], ["Ba", 0.09, 0.9876, 0.8718], ["O", 0.0243, 0.4247, 0.7564], ["O", 0.2073, 0.2326, 0.6242], ["O", 0.7827, 0.2183, 0.7283], ["Ba", 0.2743, 0.9129, 0.9401], ["Al", 0.2001, 0.952, 0.7675], ["Ba", 0.8687, 0.4098, 0.8357], ["Ba", 0.7009, 0.6983, 0.8095], ["Al", 0.8572, 0.283, 0.7619], ["O", 0.6707, 0.3151, 0.9644], ["Al", 0.963, 0.9908, 0.7578], ["O", 0.4158, 0.5364, 0.9033], ["O", 0.5924, 0.4886, 0.5748], ["O", 0.1771, 0.1835, 0.9035], ["Ba", 0.8409, 0.3331, 0.6717], ["N", 0.9985, 0.6737, 0.5657], ["O", 0.6704, 0.812, 0.9652], ["Ba", 0.6334, 0.8288, 0.651], ["O", 0.1441, 0.8634, 0.6804], ["Ba", 0.6116, 0.0476, 0.883], ["O", 0.9665, 0.9602, 0.9647], ["N", 0.6443, 0.6159, 0.6406], ["O", 0.0324, 0.4703, 0.8722], ["Ba", 0.792, 0.7235, 0.5941], ["Al", 0.7713, 0.0562, 0.7368], ["Ba", 0.8431, 0.1023, 0.5971], ["Al", 0.1898, 0.7823, 0.8027], ["O", 0.3197, 0.1806, 0.5783], ["N", 0.1873, 0.9527, 0.8047], ["O", 0.8297, 0.175, 0.965], ["Al", 0.2815, 0.2387, 0.7619], ["O", 0.0507, 0.5439, 0.9659], ["Al", 0.4344, 0.7102, 0.8399], ["N", 0.5407, 0.8362, 0.9167], ["O", 0.3782, 0.019, 0.8518], ["Al", 0.4888, 0.8574, 0.5901], ["O", 0.8541, 0.8105, 0.9197], ["O", 0.0418, 0.8853, 0.7491], ["N", 0.347, 0.3673, 0.7342], ["O", 0.7966, 0.8476, 0.7675], ["O", 0.4585, 0.1859, 0.6814], ["O", 0.7199, 0.2114, 0.9195], ["Ba", 0.4083, 0.5098, 0.5996], ["Ba", 0.2261, 0.1314, 0.6708], ["O", 0.6325, 0.8465, 0.8386], ["Al", 0.1665, 0.1792, 0.5904], ["O", 0.3605, 0.6914, 0.9653], ["O", 0.1974, 0.395, 0.9622], ["N", 0.3295, 0.7757, 0.821], ["Al", 0.3474, 0.0923, 0.8232], ["Al", 0.2815, 0.6964, 0.6211], ["N", 0.3527, 0.7207, 0.8712], ["O", 0.9506, 0.9998, 0.8275], ["N", 0.6348, 0.8301, 0.582], ["O", 0.2135, 0.37, 0.6735], ["Al", 0.7592, 0.5517, 0.6475], ["Al", 0.1985, 0.551, 0.9505], ["Ba", 0.2478, 0.5236, 0.7902], ["O", 0.8411, 0.0006, 0.877], ["Ba", 0.3957, 0.9301, 0.6681], ["Al", 0.4179, 0.387, 0.8191], ["O", 0.8164, 0.1118, 0.7691], ["Al", 0.6482, 0.7668, 0.7479], ["N", 0.4184, 0.5442, 0.8307], ["Al", 0.8263, 0.8036, 0.9523], ["Al", 0.1138, 0.0814, 0.8094], ["O", 0.7759, 0.1415, 0.837], ["Al", 0.5332, 0.8384, 0.9509], ["Ba", 0.2229, 0.3806, 0.8694], ["O", 0.484, 0.0018, 0.5761], ["Ba", 0.8632, 0.4859, 0.9315], ["Ba", 0.0967, 0.3122, 0.7196], ["N", 0.4231, 0.6893, 0.6831], ["N", 0.0176, 0.0054, 0.5821], ["Ba", 0.9326, 0.6049, 0.7619], ["O", 0.6063, 0.433, 0.8185], ["N", 0.7974, 0.3018, 0.568], ["N", 0.1044, 0.1349, 0.7758], ["N", 0.2277, 0.5229, 0.6332], ["Al", 0.1308, 0.3279, 0.64], ["O", 0.2266, 0.8015, 0.7677], ["O", 0.5024, 0.6504, 0.767], ["Ba", 0.5982, 0.0079, 0.7999], ["O", 0.6248, 0.4389, 0.7633], ["Ba", 0.9343, 0.1046, 0.925], ["O", 0.3139, 0.6977, 0.5834], ["O", 0.7661, 0.3294, 0.7838], ["O", 0.4954, 0.1677, 0.8026], ["O", 0.9157, 0.038, 0.7266], ["Ba", 0.5404, 0.232, 0.7269], ["Al", 0.4999, 0.4918, 0.7543], ["N", 0.8795, 0.6025, 0.6739], ["N", 0.2041, 0.6216, 0.9185], ["Ba", 0.2031, 0.9063, 0.5934], ["Ba", 0.3437, 0.7194, 0.7274], ["O", 0.1265, 0.5836, 0.6837], ["N", 0.2734, 0.2096, 0.8303], ["O", 0.1454, 0.7278, 0.6342], ["O", 0.3305, 0.1093, 0.7543], ["O", 0.0267, 0.6255, 0.8053], ["Ba", 0.3621, 0.3311, 0.9337], ["Al", 0.3861, 0.6809, 0.9049], ["Ba", 0.4977, 0.4958, 0.688], ["Ba", 0.5715, 0.2611, 0.5979], ["Al", 0.1553, 0.6302, 0.8845], ["Al", 0.2975, 0.8347, 0.8533], ["O", 0.6425, 0.634, 0.7285], ["O", 0.7613, 0.4171, 0.6305], ["Ba", 0.9089, 0.8015, 0.7045], ["Ba", 0.6691, 0.7304, 0.8878], ["Al", 0.6749, 0.1648, 0.9519], ["N", 0.5237, 0.9937, 0.9627], ["Al", 0.6116, 0.3376, 0.7912], ["N", 0.4483, 0.8595, 0.6248], ["O", 0.1482, 0.3201, 0.578], ["O", 0.3137, 0.1244, 0.9637], ["O", 0.8189, 0.6538, 0.9654]]}, "structure_after_r2scan": {"lattice_angstrom": [[9.567, 5.524, 0.0], [-9.567, 5.524, 0.0], [0.0, 0.0, 51.897]], "sites_fractional": [["Ga", 0.9842, 0.5046, 0.5421], ["Ga", 0.1385, 0.8076, 0.5381], ["Ga", 0.999, 0.0039, 0.5443], ["Ga", 0.163, 0.3346, 0.5413], ["Ga", 0.3285, 0.6661, 0.542], ["Ga", 0.3274, 0.1663, 0.5412], ["Ga", 0.5229, 0.4987, 0.5419], ["Ga", 0.6617, 0.8369, 0.5447], ["Ga", 0.4911, 0.9973, 0.5399], ["Ga", 0.6809, 0.3291, 0.5392], ["Ga", 0.8513, 0.6683, 0.5385], ["Ga", 0.8271, 0.1893, 0.5396], ["N", 0.1662, 0.6577, 0.5272], ["N", 0.3169, 0.99, 0.5303], ["N", 0.1644, 0.1696, 0.5286], ["N", 0.3436, 0.502, 0.5323], ["N", 0.4941, 0.8298, 0.5292], ["N", 0.5028, 0.3243, 0.5289], ["N", 0.6781, 0.6756, 0.53], ["N", 0.8309, 0.0108, 0.5317], ["N", 0.6517, 0.1546, 0.5251], ["N", 0.8269, 0.4981, 0.5248], ["N", 0.997, 0.8455, 0.5259], ["N", 0.0046, 0.3442, 0.528], ["Ga", 0.1669, 0.6646, 0.4902], ["Ga", 0.3311, 0.999, 0.4915], ["Ga", 0.1653, 0.1661, 0.4912], ["Ga", 0.335, 0.5005, 0.4921], ["Ga", 0.4998, 0.8329, 0.4913], ["Ga", 0.5007, 0.3317, 0.4911], ["Ga", 0.669, 0.6692, 0.4917], ["Ga", 0.8333, 0.0014, 0.4927], ["Ga", 0.665, 0.1651, 0.4891], ["Ga", 0.8331, 0.4997, 0.4888], ["Ga", 0.9994, 0.8359, 0.4895], ["Ga", 0.0013, 0.3354, 0.4908], ["N", 0.0, 0.5, 0.4783], ["N", 0.1667, 0.8333, 0.4783], ["N", 0.0, 0.0, 0.4783], ["N", 0.1667, 0.3333, 0.4783], ["N", 0.3333, 0.6667, 0.4783], ["N", 0.3333, 0.1667, 0.4783], ["N", 0.5, 0.5, 0.4783], ["N", 0.6667, 0.8333, 0.4783], ["N", 0.5, 0.0, 0.4783], ["N", 0.6667, 0.3333, 0.4783], ["N", 0.8333, 0.6667, 0.4783], ["N", 0.8333, 0.1667, 0.4783], ["Ga", 0.0, 0.5, 0.4406], ["Ga", 0.1667, 0.8333, 0.4406], ["Ga", 0.0, 0.0, 0.4406], ["Ga", 0.1667, 0.3333, 0.4406], ["Ga", 0.3333, 0.6667, 0.4406], ["Ga", 0.3333, 0.1667, 0.4406], ["Ga", 0.5, 0.5, 0.4406], ["Ga", 0.6667, 0.8333, 0.4406], ["Ga", 0.5, 0.0, 0.4406], ["Ga", 0.6667, 0.3333, 0.4406], ["Ga", 0.8333, 0.6667, 0.4406], ["Ga", 0.8333, 0.1667, 0.4406], ["N", 0.1667, 0.6667, 0.4282], ["N", 0.3333, 1.0, 0.4282], ["N", 0.1667, 0.1667, 0.4282], ["N", 0.3333, 0.5, 0.4282], ["N", 0.5, 0.8333, 0.4282], ["N", 0.5, 0.3333, 0.4282], ["N", 0.6667, 0.6667, 0.4282], ["N", 0.8333, 1.0, 0.4282], ["N", 0.6667, 0.1667, 0.4282], ["N", 0.8333, 0.5, 0.4282], ["N", 0.0, 0.8333, 0.4282], ["N", 1.0, 0.3333, 0.4282], ["Ga", 0.1667, 0.6667, 0.3905], ["Ga", 0.3333, 1.0, 0.3905], ["Ga", 0.1667, 0.1667, 0.3905], ["Ga", 0.3333, 0.5, 0.3905], ["Ga", 0.5, 0.8333, 0.3905], ["Ga", 0.5, 0.3333, 0.3905], ["Ga", 0.6667, 0.6667, 0.3905], ["Ga", 0.8333, 1.0, 0.3905], ["Ga", 0.6667, 0.1667, 0.3905], ["Ga", 0.8333, 0.5, 0.3905], ["Ga", 0.0, 0.8333, 0.3905], ["Ga", 1.0, 0.3333, 0.3905], ["N", 0.0, 0.5, 0.3782], ["N", 0.1667, 0.8333, 0.3782], ["N", 0.0, 0.0, 0.3782], ["N", 0.1667, 0.3333, 0.3782], ["N", 0.3333, 0.6667, 0.3782], ["N", 0.3333, 0.1667, 0.3782], ["N", 0.5, 0.5, 0.3782], ["N", 0.6667, 0.8333, 0.3782], ["N", 0.5, 0.0, 0.3782], ["N", 0.6667, 0.3333, 0.3782], ["N", 0.8333, 0.6667, 0.3782], ["N", 0.8333, 0.1667, 0.3782], ["Ga", 0.0, 0.5, 0.3405], ["Ga", 0.1667, 0.8333, 0.3405], ["Ga", 0.0, 0.0, 0.3405], ["Ga", 0.1667, 0.3333, 0.3405], ["Ga", 0.3333, 0.6667, 0.3405], ["Ga", 0.3333, 0.1667, 0.3405], ["Ga", 0.5, 0.5, 0.3405], ["Ga", 0.6667, 0.8333, 0.3405], ["Ga", 0.5, 0.0, 0.3405], ["Ga", 0.6667, 0.3333, 0.3405], ["Ga", 0.8333, 0.6667, 0.3405], ["Ga", 0.8333, 0.1667, 0.3405], ["N", 0.1667, 0.6667, 0.3281], ["N", 0.3333, 1.0, 0.3281], ["N", 0.1667, 0.1667, 0.3281], ["N", 0.3333, 0.5, 0.3281], ["N", 0.5, 0.8333, 0.3281], ["N", 0.5, 0.3333, 0.3281], ["N", 0.6667, 0.6667, 0.3281], ["N", 0.8333, 1.0, 0.3281], ["N", 0.6667, 0.1667, 0.3281], ["N", 0.8333, 0.5, 0.3281], ["N", 0.0, 0.8333, 0.3281], ["N", 1.0, 0.3333, 0.3281], ["H", 0.3333, 1.0, 0.3085], ["H", 0.1667, 0.1667, 0.3085], ["H", 0.3333, 0.5, 0.3085], ["H", 0.5, 0.8333, 0.3085], ["H", 0.6667, 0.6667, 0.3085], ["H", 0.6667, 0.1667, 0.3085], ["H", 0.8333, 0.5, 0.3085], ["H", 0.0, 0.8333, 0.3085], ["H", 1.0, 0.3333, 0.3085], ["Ga", 0.0035, 0.5011, 0.9998], ["Ga", 0.1685, 0.8336, 0.0079], ["Ga", 0.999, 0.0003, 0.9981], ["Ga", 0.1674, 0.3394, 0.9968], ["Ga", 0.3414, 0.6733, 0.0006], ["Ga", 0.329, 0.1583, 0.997], ["Ga", 0.5023, 0.5006, 0.0069], ["Ga", 0.6712, 0.8349, 0.0004], ["Ga", 0.5069, 0.0013, 0.9982], ["Ga", 0.6683, 0.3308, 0.999], ["Ga", 0.8343, 0.6615, 0.9999], ["Ga", 0.8342, 0.1682, 0.9987], ["N", 0.172, 0.6673, 0.0134], ["N", 0.3381, 0.0001, 0.0127], ["N", 0.1667, 0.17, 0.0101], ["N", 0.3347, 0.5021, 0.0123], ["N", 0.5058, 0.835, 0.0129], ["N", 0.4979, 0.3296, 0.0113], ["N", 0.6705, 0.6673, 0.0133], ["N", 0.835, 0.0018, 0.0123], ["N", 0.6681, 0.1672, 0.0129], ["N", 0.8355, 0.498, 0.0122], ["N", 0.9999, 0.8328, 0.0126], ["N", 0.0031, 0.3348, 0.0117], ["Ga", 0.1669, 0.6647, 0.051], ["Ga", 0.3369, 0.0025, 0.0504], ["Ga", 0.1664, 0.1676, 0.0484], ["Ga", 0.331, 0.4995, 0.0504], ["Ga", 0.5013, 0.8346, 0.05], ["Ga", 0.4999, 0.3303, 0.05], ["Ga", 0.6687, 0.6689, 0.0509], ["Ga", 0.8338, 0.0014, 0.0495], ["Ga", 0.6674, 0.1664, 0.0497], ["Ga", 0.8335, 0.4991, 0.0497], ["Ga", 0.998, 0.8339, 0.0506], ["Ga", 0.9999, 0.3325, 0.0493], ["N", 0.0, 0.5, 0.0624], ["N", 0.1667, 0.8333, 0.0624], ["N", 0.0, 0.0, 0.0624], ["N", 0.1667, 0.3333, 0.0624], ["N", 0.3333, 0.6667, 0.0624], ["N", 0.3333, 0.1667, 0.0624], ["N", 0.5, 0.5, 0.0624], ["N", 0.6667, 0.8333, 0.0624], ["N", 0.5, 0.0, 0.0624], ["N", 0.6667, 0.3333, 0.0624], ["N", 0.8333, 0.6667, 0.0624], ["N", 0.8333, 0.1667, 0.0624], ["Ga", 0.0, 0.5, 0.1001], ["Ga", 0.1667, 0.8333, 0.1001], ["Ga", 0.0, 0.0, 0.1001], ["Ga", 0.1667, 0.3333, 0.1001], ["Ga", 0.3333, 0.6667, 0.1001], ["Ga", 0.3333, 0.1667, 0.1001], ["Ga", 0.5, 0.5, 0.1001], ["Ga", 0.6667, 0.8333, 0.1001], ["Ga", 0.5, 0.0, 0.1001], ["Ga", 0.6667, 0.3333, 0.1001], ["Ga", 0.8333, 0.6667, 0.1001], ["Ga", 0.8333, 0.1667, 0.1001], ["N", 0.1667, 0.6667, 0.1124], ["N", 0.3333, 1.0, 0.1124], ["N", 0.1667, 0.1667, 0.1124], ["N", 0.3333, 0.5, 0.1124], ["N", 0.5, 0.8333, 0.1124], ["N", 0.5, 0.3333, 0.1124], ["N", 0.6667, 0.6667, 0.1124], ["N", 0.8333, 1.0, 0.1124], ["N", 0.6667, 0.1667, 0.1124], ["N", 0.8333, 0.5, 0.1124], ["N", 0.0, 0.8333, 0.1124], ["N", 1.0, 0.3333, 0.1124], ["Ga", 0.1667, 0.6667, 0.1501], ["Ga", 0.3333, 1.0, 0.1501], ["Ga", 0.1667, 0.1667, 0.1501], ["Ga", 0.3333, 0.5, 0.1501], ["Ga", 0.5, 0.8333, 0.1501], ["Ga", 0.5, 0.3333, 0.1501], ["Ga", 0.6667, 0.6667, 0.1501], ["Ga", 0.8333, 1.0, 0.1501], ["Ga", 0.6667, 0.1667, 0.1501], ["Ga", 0.8333, 0.5, 0.1501], ["Ga", 0.0, 0.8333, 0.1501], ["Ga", 1.0, 0.3333, 0.1501], ["N", 0.0, 0.5, 0.1625], ["N", 0.1667, 0.8333, 0.1625], ["N", 0.0, 0.0, 0.1625], ["N", 0.1667, 0.3333, 0.1625], ["N", 0.3333, 0.6667, 0.1625], ["N", 0.3333, 0.1667, 0.1625], ["N", 0.5, 0.5, 0.1625], ["N", 0.6667, 0.8333, 0.1625], ["N", 0.5, 0.0, 0.1625], ["N", 0.6667, 0.3333, 0.1625], ["N", 0.8333, 0.6667, 0.1625], ["N", 0.8333, 0.1667, 0.1625], ["Ga", 0.0, 0.5, 0.2002], ["Ga", 0.1667, 0.8333, 0.2002], ["Ga", 0.0, 0.0, 0.2002], ["Ga", 0.1667, 0.3333, 0.2002], ["Ga", 0.3333, 0.6667, 0.2002], ["Ga", 0.3333, 0.1667, 0.2002], ["Ga", 0.5, 0.5, 0.2002], ["Ga", 0.6667, 0.8333, 0.2002], ["Ga", 0.5, 0.0, 0.2002], ["Ga", 0.6667, 0.3333, 0.2002], ["Ga", 0.8333, 0.6667, 0.2002], ["Ga", 0.8333, 0.1667, 0.2002], ["N", 0.1667, 0.6667, 0.2125], ["N", 0.3333, 1.0, 0.2125], ["N", 0.1667, 0.1667, 0.2125], ["N", 0.3333, 0.5, 0.2125], ["N", 0.5, 0.8333, 0.2125], ["N", 0.5, 0.3333, 0.2125], ["N", 0.6667, 0.6667, 0.2125], ["N", 0.8333, 1.0, 0.2125], ["N", 0.6667, 0.1667, 0.2125], ["N", 0.8333, 0.5, 0.2125], ["N", 0.0, 0.8333, 0.2125], ["N", 1.0, 0.3333, 0.2125], ["H", 0.3333, 1.0, 0.2322], ["H", 0.1667, 0.1667, 0.2322], ["H", 0.3333, 0.5, 0.2322], ["H", 0.5, 0.8333, 0.2322], ["H", 0.6667, 0.6667, 0.2322], ["H", 0.6667, 0.1667, 0.2322], ["H", 0.8333, 0.5, 0.2322], ["H", 0.0, 0.8333, 0.2322], ["H", 1.0, 0.3333, 0.2322], ["Ba", 0.9759, 0.4679, 0.6042], ["O", 0.1232, 0.7561, 0.8711], ["Al", 0.7996, 0.9963, 0.8434], ["O", 0.3698, 0.3596, 0.7839], ["Al", 0.0563, 0.6832, 0.6664], ["N", 0.9318, 0.2362, 0.6392], ["O", 0.5927, 0.8819, 0.735], ["Al", 0.2443, 0.5473, 0.6681], ["Ba", 0.078, 0.973, 0.871], ["O", 0.0056, 0.4123, 0.7544], ["O", 0.1981, 0.2273, 0.6238], ["O", 0.7621, 0.2024, 0.7273], ["Ba", 0.2867, 0.9158, 0.937], ["Al", 0.1786, 0.9351, 0.7669], ["Ba", 0.8553, 0.3953, 0.8342], ["Ba", 0.6845, 0.682, 0.8095], ["Al", 0.8392, 0.2705, 0.7607], ["O", 0.6652, 0.3149, 0.9643], ["Al", 0.9405, 0.9743, 0.758], ["O", 0.4095, 0.5316, 0.9037], ["O", 0.5894, 0.4877, 0.5744], ["O", 0.1732, 0.1722, 0.9033], ["Ba", 0.8276, 0.3268, 0.6716], ["N", 0.9968, 0.6752, 0.5656], ["O", 0.6635, 0.808, 0.9644], ["Ba", 0.622, 0.82, 0.6525], ["O", 0.1332, 0.8566, 0.6797], ["Ba", 0.6004, 0.0426, 0.8816], ["O", 0.9593, 0.9608, 0.9644], ["N", 0.6299, 0.6084, 0.6396], ["O", 0.0257, 0.4527, 0.8699], ["Ba", 0.7875, 0.7213, 0.5944], ["Al", 0.7504, 0.0406, 0.7366], ["Ba", 0.8367, 0.0951, 0.5964], ["Al", 0.1754, 0.7667, 0.8017], ["O", 0.3167, 0.1801, 0.5779], ["N", 0.1695, 0.9357, 0.8041], ["O", 0.827, 0.1787, 0.9638], ["Al", 0.2611, 0.2217, 0.7612], ["O", 0.0445, 0.542, 0.9658], ["Al", 0.4204, 0.6961, 0.8391], ["N", 0.5204, 0.8332, 0.9161], ["O", 0.3602, 0.0022, 0.8512], ["Al", 0.4863, 0.854, 0.5903], ["O", 0.8476, 0.8089, 0.9193], ["O", 0.0177, 0.8674, 0.7492], ["N", 0.3274, 0.3511, 0.7335], ["O", 0.7731, 0.8337, 0.768], ["O", 0.4506, 0.1761, 0.68], ["O", 0.7016, 0.2114, 0.9187], ["Ba", 0.4058, 0.5046, 0.6006], ["Ba", 0.216, 0.1234, 0.6702], ["O", 0.6182, 0.8324, 0.8384], ["Al", 0.1621, 0.1767, 0.59], ["O", 0.3528, 0.69, 0.9647], ["O", 0.1917, 0.3925, 0.9621], ["N", 0.317, 0.762, 0.8198], ["Al", 0.3298, 0.0756, 0.8224], ["Al", 0.2769, 0.692, 0.621], ["N", 0.3379, 0.7053, 0.8705], ["O", 0.9334, 0.9813, 0.827], ["N", 0.6313, 0.8269, 0.5813], ["O", 0.2001, 0.3616, 0.6728], ["Al", 0.7453, 0.5456, 0.6471], ["Al", 0.1903, 0.5471, 0.9502], ["Ba", 0.2229, 0.5022, 0.7907], ["O", 0.8286, 0.9926, 0.8765], ["Ba", 0.3842, 0.9182, 0.6691], ["Al", 0.401, 0.3706, 0.8185], ["O", 0.8008, 0.1009, 0.7684], ["Al", 0.6262, 0.7516, 0.7481], ["N", 0.4034, 0.5294, 0.8298], ["Al", 0.8215, 0.8034, 0.952], ["Al", 0.0965, 0.0647, 0.8089], ["O", 0.7605, 0.1271, 0.836], ["Al", 0.5266, 0.8352, 0.9504], ["Ba", 0.2171, 0.3702, 0.8692], ["O", 0.4851, 0.0002, 0.576], ["Ba", 0.8576, 0.487, 0.932], ["Ba", 0.0774, 0.2937, 0.7187], ["N", 0.4078, 0.6785, 0.6831], ["N", 0.0148, 0.0025, 0.5815], ["Ba", 0.9118, 0.5902, 0.7617], ["O", 0.5888, 0.4161, 0.8178], ["N", 0.8009, 0.3073, 0.5668], ["N", 0.085, 0.1187, 0.7754], ["N", 0.2207, 0.5169, 0.6325], ["Al", 0.1211, 0.3219, 0.6397], ["O", 0.2063, 0.786, 0.7665], ["O", 0.4788, 0.632, 0.7664], ["Ba", 0.5832, 0.9933, 0.7993], ["O", 0.6063, 0.4242, 0.7626], ["Ba", 0.9324, 0.1029, 0.9237], ["O", 0.3114, 0.697, 0.5829], ["O", 0.748, 0.3157, 0.7828], ["O", 0.4766, 0.1504, 0.8014], ["O", 0.8932, 0.0199, 0.7264], ["Ba", 0.5207, 0.2178, 0.7262], ["Al", 0.4785, 0.4748, 0.7542], ["N", 0.8687, 0.5978, 0.6728], ["N", 0.1881, 0.6072, 0.9176], ["Ba", 0.1997, 0.9052, 0.5941], ["Ba", 0.3186, 0.6938, 0.7281], ["O", 0.1101, 0.5716, 0.6823], ["N", 0.2564, 0.1935, 0.8296], ["O", 0.1405, 0.7232, 0.634], ["O", 0.3074, 0.0912, 0.7529], ["O", 0.0157, 0.6061, 0.8043], ["Ba", 0.3536, 0.325, 0.934], ["Al", 0.3722, 0.6713, 0.9046], ["Ba", 0.4834, 0.4868, 0.688], ["Ba", 0.5699, 0.2615, 0.5971], ["Al", 0.141, 0.6136, 0.8832], ["Al", 0.2811, 0.8176, 0.8521], ["O", 0.6243, 0.6222, 0.7283], ["O", 0.7533, 0.4164, 0.6294], ["Ba", 0.8907, 0.789, 0.704], ["Ba", 0.6581, 0.7273, 0.888], ["Al", 0.6696, 0.1655, 0.9512], ["N", 0.5233, 0.9926, 0.9626], ["Al", 0.5925, 0.3214, 0.7904], ["N", 0.4445, 0.8536, 0.625], ["O", 0.1456, 0.3174, 0.5773], ["O", 0.3086, 0.1165, 0.9634], ["O", 0.8163, 0.6549, 0.9652]]}, "definitions": "The barrier for holes is the channel's valence edge less the insulator's, and that for electrons is the insulator's conduction edge less the channel's. By our own rule, the glass's valence edge passes over one filled level for every 20 anions, which in oxides usually puts it 0.2 to 0.7 eV under the highest, and with nitrogen can put it further. Its conduction edge passes over up to as many empty levels that are spread over fewer than ten atoms.", "run_times": ["r²SCAN and HSE06 on the channel's crystal (4 atoms): 11 s on 16 vCPUs (Intel Xeon).", "melt, quench and vibrations of the glass with PET-MAD, 6 runs (108 atoms): 1,152 to 2,392 s each on 4 vCPUs (AMD EPYC, Intel Xeon).", "r²SCAN relaxation of the glass in the DFT code, 6 runs (108 atoms): 239 to 1,113 s each on 16 vCPUs (AMD EPYC, Intel Xeon).", "levels of the glass in the DFT code, once with HSE06 and twice with dielectric-dependent PBE0, 6 runs (108 atoms): 240 to 511 s each on 16 vCPUs (AMD EPYC, Intel Xeon).", "melt and quench of the insulator on the channel with PET-MAD, 10 runs (293 atoms): 1,005 to 2,079 s each on 16 vCPUs (AMD EPYC, Intel Xeon).", "r²SCAN relaxation of the stack in the DFT code, 10 runs (383 atoms): 418 to 1,424 s each on 16 vCPUs (AMD EPYC, Intel Xeon)."]}